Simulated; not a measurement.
{"title": "The residual resistivity of amorphous Co80Si20", "composition, at.%": {"Co": 80.0, "Si": 20.0}, "series": ["The residual resistivity of amorphous Co–Si"], "method": "The Kubo–Greenwood formula, summed by our own script on the levels and velocities of plane-wave PAW DFT in VASP 6.6.1, in PBEsol, r²SCAN and LDA, all on structures that PBEsol relaxed at 400 eV on 2×2×2 k-points. Each method has one self-consistent run on each cell, on 8 other inequivalent k-points, at 400 eV, with a Gaussian smearing of 0.1 eV and the PBE PAW datasets Si and Co. The moments are collinear and began parallel, but were free to turn over, and no other magnetic order was tried. Each spin's resistivity is fitted alone, and the two are combined in parallel, as if no spin flipped. PBEsol comes first, since r²SCAN tends to overestimate metals' moments. A periodic cell conducts perfectly by itself, so each one's conductivity, as a mean over directions, was summed with an added scattering rate η of 0.1 to 0.5 eV (a Lorentzian's half width), and fitted to 1/(ρ + aη) + cη. The result is the cells' mean ρ, and the extrapolation is our own. The atoms are at rest, so it leaves out phonons, as well as grain boundaries, surfaces, spin–orbit coupling and localisation beyond the cell.", "structures found by": "Three glasses of 140 atoms in a cube were quenched on the learned potential PET-MAD-XS, which has no spin, with every mass set to 40 u. Each random packing was held at 3200 K for 4 ps, cooled to 960 K at a fixed volume, in 5 or 20 ps, and then further at zero pressure. The learned potential PET-MAD relaxed its atoms, and PBEsol then relaxed those and its volume. That is a far faster quench than any real one, and a deposited film may be less dense, differently ordered, partly crystalline or of several phases.", "our tests": "We haven't tested the size of the glass's cell, or the speed of its quench.", "lab check": "This method missed its lab check on glasses. r²SCAN (or PBEsol, for one with moments) was off by a factor of 1.5 on average, where our limit for passing is 1.35, against the measured resistivities of 14 amorphous alloys of transition metals with Si, Al or N. It was too low for 12 of them, and sevenfold too low for the richest in Si. It also put two of Ti with Si in the wrong order, among three pairs that differ only in composition. All were of two elements, only one had N, and none had Cu, Ru, Rh, Ir, B, C, O or two transition metals.", "doubts": ["Its moments began parallel, and its electrons' spins never flip. Unaligned moments or spin–orbit coupling could raise the value. r²SCAN tends to overestimate metals' moments."], "results": {"PBEsol": {"the residual resistivity, in µΩ·cm": 93.5, "the same from each cell alone, µΩ·cm": [90.8, 95.4, 94.2], "the same from η of 0.2 to 0.6 eV, µΩ·cm": 95.5, "the same for each spin alone, along the starting moments and against them, as a mean over the cells with spin, µΩ·cm": [140, 270], "states at the Fermi level, per eV and atom": 1.1, "mean and largest size of an atom's moment, μB": [0.94, 1.76], "each cell's net moment and the sum of its atoms' moments' sizes, μB": [[127.7, 130.0], [130.0, 132.3], [129.2, 131.4]]}, "r²SCAN": {"the residual resistivity, in µΩ·cm": 105, "the same from each cell alone, µΩ·cm": [99.6, 107, 109], "the same from η of 0.2 to 0.6 eV, µΩ·cm": 106, "the same for each spin alone, along the starting moments and against them, as a mean over the cells with spin, µΩ·cm": [150, 370], "states at the Fermi level, per eV and atom": 0.77, "mean and largest size of an atom's moment, μB": [1.23, 1.99], "each cell's net moment and the sum of its atoms' moments' sizes, μB": [[168.5, 170.9], [170.6, 173.0], [170.1, 172.5]]}, "LDA": {"the residual resistivity, in µΩ·cm": 97.3, "the same from each cell alone, µΩ·cm": [97.1, 99.5, 95.4], "the same from η of 0.2 to 0.6 eV, µΩ·cm": 99.2, "the same for each spin alone, along the starting moments and against them, as a mean over the cells with spin, µΩ·cm": [160, 250], "states at the Fermi level, per eV and atom": 1.1, "mean and largest size of an atom's moment, μB": [0.83, 1.68], "each cell's net moment and the sum of its atoms' moments' sizes, μB": [[114.3, 116.3], [115.7, 117.7], [114.8, 116.7]]}}, "the methods' range, as % of their mean": 12, "the relaxed cells, in PBEsol": {"density, g/cm³": 8.26, "shortest and typical distance from an atom of the first element to the nearest of the second, Å": {"Si–Si": [2.42, 2.83], "Si–Co": [2.15, 2.24], "Co–Co": [2.18, 2.32]}}, "the first cell": {"vectors, Å": [[11.41, 0.0, 0.0], [0.0, 11.41, 0.0], [0.0, 0.0, 11.41]], "atoms, Å": [["Si", 9.68, 1.29, 7.3], ["Si", 7.4, 10.44, 5.54], ["Si", 7.1, 6.55, 4.65], ["Si", 1.74, 4.5, 4.92], ["Si", 8.08, 8.22, 11.39], ["Si", 0.09, 5.94, 3.52], ["Si", 5.58, 0.82, 2.81], ["Si", 1.86, 1.02, 3.7], ["Si", 5.13, 9.26, 8.59], ["Si", 7.15, 1.88, 8.93], ["Si", 4.82, 4.78, 7.28], ["Si", 10.16, 10.37, 3.79], ["Si", 9.05, 1.13, 1.6], ["Si", 0.63, 9.21, 1.53], ["Si", 0.28, 4.65, 1.29], ["Si", 9.61, 2.83, 3.65], ["Si", 5.76, 2.29, 6.24], ["Si", 8.01, 8.23, 7.34], ["Si", 11.06, 9.13, 5.72], ["Si", 8.22, 4.9, 6.14], ["Si", 6.14, 3.46, 10.56], ["Si", 11.14, 9.33, 9.32], ["Si", 2.22, 7.49, 7.27], ["Si", 2.16, 3.22, 9.97], ["Si", 10.5, 0.0, 10.77], ["Si", 2.95, 0.76, 0.03], ["Si", 1.59, 0.66, 7.55], ["Si", 4.93, 6.79, 10.33], ["Co", 10.55, 5.85, 7.51], ["Co", 7.86, 4.51, 3.65], ["Co", 8.87, 8.92, 4.85], ["Co", 9.94, 2.19, 9.65], ["Co", 2.03, 4.92, 2.67], ["Co", 2.52, 5.03, 0.22], ["Co", 0.05, 0.05, 5.85], ["Co", 5.76, 10.18, 3.7], ["Co", 10.21, 4.75, 5.04], ["Co", 10.74, 2.4, 5.63], ["Co", 3.82, 8.89, 6.73], ["Co", 4.55, 8.83, 2.03], ["Co", 8.36, 5.86, 8.44], ["Co", 9.55, 5.38, 0.1], ["Co", 6.12, 5.25, 9.13], ["Co", 5.13, 8.91, 11.09], ["Co", 2.43, 6.72, 4.25], ["Co", 4.13, 1.1, 4.59], ["Co", 1.34, 6.87, 1.59], ["Co", 1.4, 0.24, 1.58], ["Co", 10.47, 7.06, 1.38], ["Co", 3.96, 2.94, 11.22], ["Co", 4.05, 5.06, 4.1], ["Co", 0.36, 2.51, 8.24], ["Co", 4.0, 3.97, 1.93], ["Co", 6.61, 6.43, 6.96], ["Co", 1.16, 8.31, 10.87], ["Co", 5.38, 0.38, 8.39], ["Co", 6.76, 9.56, 1.33], ["Co", 10.54, 10.91, 1.63], ["Co", 7.04, 10.13, 7.88], ["Co", 9.51, 3.12, 0.43], ["Co", 0.85, 1.35, 10.56], ["Co", 9.28, 6.8, 3.66], ["Co", 5.36, 3.0, 3.72], ["Co", 9.33, 10.39, 7.02], ["Co", 8.57, 10.61, 0.17], ["Co", 0.43, 6.72, 5.77], ["Co", 8.1, 2.77, 5.41], ["Co", 3.67, 1.58, 2.0], ["Co", 2.54, 6.56, 9.73], ["Co", 6.04, 4.57, 5.33], ["Co", 10.31, 4.71, 9.4], ["Co", 4.42, 6.94, 8.14], ["Co", 7.45, 6.08, 10.86], ["Co", 10.31, 9.04, 0.01], ["Co", 9.14, 6.86, 5.97], ["Co", 3.84, 3.37, 5.72], ["Co", 11.19, 1.96, 1.29], ["Co", 11.28, 8.18, 3.58], ["Co", 3.77, 6.37, 2.07], ["Co", 1.68, 2.13, 5.72], ["Co", 4.82, 10.96, 1.0], ["Co", 7.6, 2.13, 2.94], ["Co", 7.15, 8.34, 3.23], ["Co", 2.78, 9.8, 0.6], ["Co", 9.58, 3.59, 7.47], ["Co", 0.37, 6.09, 10.81], ["Co", 7.04, 3.68, 7.57], ["Co", 8.03, 6.42, 1.82], ["Co", 4.95, 2.8, 8.61], ["Co", 3.76, 1.33, 6.92], ["Co", 3.25, 7.56, 0.26], ["Co", 2.6, 3.25, 7.71], ["Co", 8.03, 10.89, 3.06], ["Co", 9.77, 7.1, 9.86], ["Co", 10.26, 8.21, 7.55], ["Co", 1.68, 10.66, 9.86], ["Co", 8.2, 3.91, 9.8], ["Co", 5.88, 2.67, 1.31], ["Co", 8.78, 9.28, 9.39], ["Co", 1.15, 9.65, 7.48], ["Co", 4.11, 10.73, 10.13], ["Co", 5.15, 7.2, 3.64], ["Co", 7.89, 1.75, 11.0], ["Co", 5.19, 5.08, 0.31], ["Co", 3.32, 10.71, 7.96], ["Co", 2.41, 8.55, 2.82], ["Co", 5.47, 1.21, 10.65], ["Co", 6.16, 8.55, 5.66], ["Co", 11.01, 1.02, 3.49], ["Co", 7.6, 4.23, 1.08], ["Co", 1.0, 10.33, 3.68], ["Co", 5.12, 10.83, 6.12], ["Co", 1.8, 8.7, 5.24], ["Co", 6.76, 7.76, 9.22], ["Co", 2.66, 5.4, 6.76], ["Co", 0.21, 3.61, 10.8], ["Co", 1.88, 2.85, 1.21], ["Co", 3.39, 10.74, 2.95], ["Co", 6.63, 10.53, 10.27], ["Co", 9.16, 8.84, 2.16], ["Co", 7.46, 0.89, 6.98], ["Co", 2.85, 2.98, 3.66], ["Co", 9.78, 4.76, 2.41], ["Co", 5.96, 7.18, 1.17], ["Co", 6.89, 0.47, 1.11], ["Co", 9.09, 0.61, 5.05], ["Co", 0.5, 4.2, 6.68], ["Co", 8.62, 0.16, 9.17], ["Co", 5.92, 5.17, 2.65], ["Co", 4.46, 6.74, 5.76], ["Co", 6.65, 0.95, 4.71], ["Co", 11.09, 0.08, 8.57], ["Co", 3.99, 9.02, 4.5], ["Co", 0.38, 3.34, 3.4], ["Co", 3.17, 1.34, 9.26], ["Co", 2.96, 8.74, 9.31], ["Co", 1.17, 4.91, 8.79], ["Co", 0.57, 7.27, 8.74], ["Co", 3.81, 4.74, 9.49], ["Co", 2.61, 10.93, 5.57]]}, "notes_on_the_results": {"doubts": ["A glass began to crystallise in its first quench, and was cooled again faster."]}, "run_times": ["melting and quenching, on the learned potential PET-MAD-XS, 3 runs (140 atoms): 1,015 to 1,600 s each on 4 vCPUs (AMD EPYC, Intel Xeon).", "relaxations with the learned potential PET-MAD, and not DFT, 3 runs (140 atoms): 16 to 30 s each on 4 vCPUs (AMD EPYC, Intel Xeon).", "PBEsol test for moments, in VASP, 3 runs (140 atoms): 769 to 1,080 s each on 32 vCPUs (AMD EPYC).", "PBEsol relaxation, in VASP, 9 runs (140 atoms): 1,124 to 7,116 s each on 32 vCPUs (AMD EPYC, Intel Xeon).", "r²SCAN single point with optical matrix elements, in VASP, 3 runs (140 atoms): 4,542 to 5,507 s each on 32 vCPUs (AMD EPYC).", "PBEsol single point with optical matrix elements, in VASP, 3 runs (140 atoms): 2,390 to 3,714 s each on 32 vCPUs (AMD EPYC, Intel Xeon).", "LDA single point with optical matrix elements, in VASP, 3 runs (140 atoms): 2,852 to 4,611 s each on 32 vCPUs (AMD EPYC)."]}